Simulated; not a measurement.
{"material": "amorphous Fe₄₉Co₃₁B₂₀", "nominal_atomic_percent": {"B": 20.0, "Co": 31.0, "Fe": 49.0}, "how_its_cells_were_made": "The learned potential PET-OMat-S 1.0 cooled 4 melts of about 100 atoms (starting temperature 2400 to 2800 K) at 67 to 78 K/ps, with its pressure corrected to DFT's, to 45% of their starting temperature, and then to 300 K in a few ps. VASP, in r²SCAN at one k-point, with collinear spin from a ferromagnetic start, then relaxed each glass's atoms and volume at 0 K. So fast a quench leaves more disorder than a real glass has, and the composition may really crystallise or unmix.", "cell": "Number 3 of 4. One cell's values scatter about the glass's.", "atoms_in_the_cell": {"B": 20, "Co": 30, "Fe": 48}, "structure": {"method": "A learned potential's quench, relaxed in r²SCAN by VASP.", "cubic_cell_side_angstrom": 10.014, "positions_angstrom": {"B": [[1.91, 9.92, 7.14], [5.49, 0.06, 5.35], [5.96, 5.0, 3.8], [3.86, 4.77, 0.0], [2.33, 2.43, 2.69], [4.37, 1.15, 4.51], [1.61, 6.23, 4.22], [5.44, 4.23, 0.59], [9.02, 1.72, 7.35], [6.87, 9.02, 2.5], [0.27, 9.78, 3.7], [7.12, 4.8, 6.94], [7.45, 2.1, 2.08], [9.74, 7.63, 6.74], [0.51, 2.89, 4.87], [4.78, 6.14, 4.38], [4.78, 7.77, 8.84], [6.58, 5.3, 1.45], [9.74, 9.62, 9.66], [4.19, 0.1, 1.54]], "Co": [[2.75, 8.68, 1.6], [0.69, 1.41, 9.19], [4.64, 5.71, 2.18], [5.44, 6.15, 9.89], [3.27, 3.83, 1.71], [9.23, 8.88, 5.1], [9.56, 5.58, 9.71], [8.4, 0.38, 2.99], [7.86, 5.37, 3.19], [7.84, 6.74, 0.93], [6.14, 3.52, 2.35], [5.22, 8.16, 1.25], [7.02, 8.94, 4.58], [9.1, 3.17, 8.9], [6.93, 2.68, 0.02], [8.72, 3.06, 3.36], [2.58, 3.19, 9.12], [1.17, 4.11, 3.32], [1.13, 0.52, 5.36], [7.27, 0.54, 6.52], [3.45, 9.86, 5.74], [0.95, 7.93, 3.27], [8.29, 9.07, 0.92], [8.66, 7.88, 2.92], [9.04, 7.85, 8.79], [1.21, 6.88, 8.09], [9.09, 3.66, 6.22], [8.92, 5.81, 7.27], [2.59, 2.33, 4.74], [3.18, 4.9, 4.12]], "Fe": [[5.09, 1.94, 6.36], [1.72, 9.23, 9.2], [0.57, 9.75, 1.61], [8.04, 0.52, 8.81], [3.16, 7.14, 9.99], [0.56, 1.68, 3.12], [7.19, 2.78, 7.47], [4.19, 9.6, 9.63], [4.51, 2.32, 0.29], [1.24, 4.8, 5.75], [2.51, 0.19, 3.39], [9.94, 5.78, 2.3], [4.93, 9.43, 3.36], [1.02, 2.24, 6.92], [0.89, 4.44, 8.05], [5.92, 6.57, 7.54], [8.94, 1.4, 5.18], [4.73, 3.28, 4.29], [8.41, 4.08, 1.19], [7.07, 3.62, 5.02], [6.5, 1.43, 3.97], [9.0, 1.49, 0.88], [5.14, 7.84, 5.53], [1.76, 5.21, 0.15], [5.39, 9.29, 7.36], [7.68, 8.19, 6.86], [2.33, 6.2, 2.16], [9.58, 6.43, 4.9], [3.3, 1.19, 8.03], [3.37, 5.58, 8.15], [6.7, 8.37, 9.34], [2.41, 1.23, 0.86], [5.75, 1.18, 8.66], [0.75, 3.25, 1.09], [3.39, 7.58, 3.74], [1.53, 8.11, 5.67], [6.21, 7.14, 3.18], [0.55, 7.56, 0.66], [3.22, 8.18, 7.56], [3.17, 3.59, 6.68], [7.19, 6.18, 5.33], [7.31, 4.99, 9.09], [5.18, 3.88, 8.36], [5.17, 4.86, 6.04], [9.88, 9.71, 7.35], [3.2, 6.38, 5.91], [4.27, 1.75, 2.61], [6.31, 0.55, 1.18]]}}, "density": {"method": "The volume that VASP's r²SCAN gave after the learned potential's quench.", "known_error": "Against 31 measured amorphous metals it was 3% high on average, and its root-mean-square error in a change was 9%.", "g_per_cm3": 7.71}}